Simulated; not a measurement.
{"formula": "CsLaP4O12", "space_group": "P2_1", "property": "relaxed structure and ground state", "method": {"name": "PBEsol", "program": "dft", "in_general": "The crystal is relaxed with density functional theory in a plane-wave PAW code, using PBEsol, a GGA functional, with spin. DFT starts from a learned potential's guess (PET-MAD or PET-OMat) where that lies near the starting structure, and from the starting structure too where the guess goes far. A few collinear magnetic orders are tried wherever a moment survives, and the relaxation keeps the starting symmetry unless such an order lowers it. All this is at 0 K, for perfectly ordered crystals, without zero-point energy, spin–orbit coupling, a Hubbard U or long-range dispersion forces."}, "structure": {"cell": {"a": 7.24, "b": 9.323, "c": 8.871, "beta": 99.25}, "sites": [["Cs", "2a", 0.1759, 0.0042, 0.1798], ["La", "2a", 0.2978, 0.8369, 0.6978], ["P", "2a", 0.1458, 0.4625, 0.5441], ["P", "2a", 0.1945, 0.4091, 0.2275], ["P", "2a", 0.4162, 0.6107, 0.0716], ["P", "2a", 0.4388, 0.2285, 0.6261], ["O", "2a", 0.0064, 0.8656, 0.8157], ["O", "2a", 0.0403, 0.8898, 0.4904], ["O", "2a", 0.1588, 0.5988, 0.6333], ["O", "2a", 0.2279, 0.4931, 0.389], ["O", "2a", 0.2264, 0.5374, 0.1129], ["O", "2a", 0.2889, 0.3524, 0.6411], ["O", "2a", 0.345, 0.2984, 0.2309], ["O", "2a", 0.3469, 0.0859, 0.5942], ["O", "2a", 0.3581, 0.6829, 0.9224], ["O", "2a", 0.4253, 0.7832, 0.4704], ["O", "2a", 0.425, 0.0058, 0.9092], ["O", "2a", 0.4536, 0.7356, 0.1986]], "relaxed_in": "PBEsol", "starting_structure": "a measured one from the Crystallography Open Database", "before_relaxation": {"space_group": "P2_1", "cell": {"a": 7.218, "b": 9.254, "c": 8.864, "beta": 99.38}, "sites": [["Cs", "2a", 0.174, 0, 0.1749], ["La", "2a", 0.2978, 0.8346, 0.6973], ["P", "2a", 0.1474, 0.459, 0.544], ["P", "2a", 0.1946, 0.411, 0.2282], ["P", "2a", 0.4168, 0.6121, 0.0731], ["P", "2a", 0.4393, 0.2267, 0.6251], ["O", "2a", 0.005, 0.8675, 0.8175], ["O", "2a", 0.0374, 0.8892, 0.489], ["O", "2a", 0.1624, 0.5924, 0.6349], ["O", "2a", 0.2231, 0.4913, 0.3886], ["O", "2a", 0.2305, 0.54, 0.117], ["O", "2a", 0.2875, 0.3465, 0.6333], ["O", "2a", 0.3433, 0.3007, 0.2329], ["O", "2a", 0.3521, 0.0841, 0.5941], ["O", "2a", 0.3567, 0.6851, 0.9257], ["O", "2a", 0.423, 0.7828, 0.4651], ["O", "2a", 0.4263, 0.0062, 0.9106], ["O", "2a", 0.4607, 0.7361, 0.1993]]}}, "values": {"volume_Å3_per_atom": 16.42, "density_g_per_cm3": 3.3, "formation_energy_eV_per_atom": -2.539, "band_gap_eV": 5.42, "least_direct_gap_eV": 5.42, "magnetic_order": "none"}, "measured": ["Measured at an unlisted temperature: a = 7.218 Å, b = 9.254 Å, c = 8.864 Å and β = 99.38° (Sun et al., Acta Crystallographica E, 2004; COD 2203259). The relaxed volume is 1.2% larger. In the measured cell, the relaxed fractional coordinates put every atom within 0.09 Å of its measured place."], "notes_on_the_results": {"notes": ["Relaxed CsLaP₄O₁₂: space group P2_1, 36 atoms in the primitive cell, 16.42 Å³ per atom, 3.30 g/cm³", "Neighbours: Cs has 10 O at 3.01 to 3.76 Å [2 more O at 4.00 to 4.11 Å]. La has 8 O at 2.40 to 2.59 Å. P1, P2, P3 and P4 have 4 O at 1.48 to 1.63 Å. O1 has 1 P at 1.50 Å, 1 La at 2.52 Å and 2 Cs at 3.51 and 3.62 Å. O2, O3, O7 and O11 have 1 P at 1.49 to 1.50 Å, 1 La at 2.45 to 2.59 Å and 1 Cs at 3.01 to 3.27 Å. O4 and O6 have 2 P at 1.61 to 1.62 Å (130 to 143° apart). O5 has 2 P at 1.61 and 1.63 Å (132° apart) and 1 Cs at 3.59 Å. O8 and O10 have 1 P at 1.49 Å, 1 La at 2.40 to 2.54 Å and 1 Cs at 3.56 to 3.76 Å. O9 has 1 P at 1.48 Å and 1 La at 2.44 Å. O12 has 2 P at 1.61 and 1.62 Å (130° apart) and 1 Cs at 3.20 Å. The shortest Cs–P distance is 3.66 Å.", "Formation energy: −2.539 eV per atom, from bcc Cs (space group Im-3m), double hcp La (space group P6_3/mmc), black P (space group Cmce; measured enthalpies usually start from red P or else from white P, which lies higher) and O₂ molecules.", "Magnetism: no moments survive from a start with parallel spins.", "Band gap (PBEsol): 5.42 eV, direct, at Γ. The valence bands are as high at a point near k = (0.2, 0.25, 0.3), to within 0.01 eV. Here k is in the reciprocal axes of the conventional cell."]}, "run_times": {"this_calculation": ["The learned potential PET-MAD, first guess at the structure, which DFT may not use (36 atoms): 20 s on 4 vCPUs (AMD EPYC).", "PBEsol single point (36 atoms, 16 k-points, spin-polarised): 60 s on 4 vCPUs (AMD EPYC).", "PBEsol single point (36 atoms, 60 k-points): 21 s on 16 vCPUs (AMD EPYC).", "PBEsol relaxation (36 atoms, 16 k-points, 8 steps): 23 s on 16 vCPUs (Intel Xeon).", "PBEsol single point with band energies, 2 runs (36 atoms, 16 k-points): 12 s (bands at 20 k-points) and 73 s (bands at 69 k-points) on 16 vCPUs.", "Together these used 40 vCPU-minutes."]}}